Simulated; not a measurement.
{"fragment": "AlI", "formula": "AlI", "covered_by": "I*, 3 in the cell, or 3.2 a nm²", "face": "NiAl(110)", "about": "Part of a network of reactions for the thermal atomic layer deposition of NiAl on itself. The slab was cut from the crystal at rev-vdW-DF2's lattice (a = 2.881 Å), and is 6.2 Å thick, with its lowest 50% of atoms held and Al and Ni outermost. In rev-vdW-DF2 it had the lowest surface energy of 8 endings of 5 low-index faces that aren't polar, each in its smallest cell, at chemical potentials midway between those of the film's equilibria with its two neighbouring solids. In rev-vdW-DF2's tests of this slab with Cl, CO and an adatom, a finer k-mesh than the energies' moved an energy of adsorption by up to 0.02 eV (1.2%), a wider cell (where the site was the same) by 0.01 eV (1.1%), and more held layers by 0.04 eV (2.9%), where the percentages are of those energies' mean size.", "method": "Plane-wave PAW DFT in our DFT code. rev-vdW-DF2 made the structures and vibrations, from starts that learned potentials proposed, and r²SCAN+rVV10, optB88-vdW and RPBE are single points on those structures. optB88-vdW is close kin to rev-vdW-DF2, so their agreement shows little. RPBE has no dispersion, so it binds large fragments too weakly, to the slab and to each other. A star marks what is adsorbed. Energies are electronic, with no zero-point energy unless they say so. PET-MAD ran with D3 dispersion. The slab is Al32Ni32, with its lowest 32 atoms held, in a cell of 0.94 nm² by 22.5 Å, with a dipole correction. Its k-mesh is 2×2 shifted for structures and 3×3 for energies, which are extrapolated from a Gaussian smearing of 0.2 eV. Each energy had a search for lower electronic states. rev-vdW-DF2's also tested for a magnet, and the other methods have spin only where it found one. In a bond or a structure the slab's atoms are marked (s) and the layer's (l), and z is from the slab's highest atom under the layer alone. Atoms count as bonded within 1.22 times the sum of their covalent radii plus 0.1 Å, and hollows of different stacking aren't told apart. Wavenumbers are with the slab held still, so by the reduced mass the stretch of a bond to one of its atoms is too low, by up to about half where that atom is much the lighter. The layer is held still too, so the stretch of a heavy atom's bond to one of its light atoms can be several times too low. The layer's copies are spectators, and whatever the equation names is added to them. Every structure has that same count, which stay whole on the slab but are arranged anew, and its energy is taken against the layer alone, as its own search arranged it, which needn't be the lowest way. What is added can squeeze the spectators into the rest of a small cell, which can cost more than on a wide face at this coverage. Only a metal atom that is added, bare or in a complex, may bond to spectators, and not if one of its ligands is their like. Any other bond to one counts as another species, and so as another step. Whether such a layer would form, or last at a process's temperature, isn't tested here.", "the_layer_alone_in_rev-vdW-DF2": {"copies_by_their_bonds": {"I to 2 Al and 2 Ni": 3}}, "known_errors": ["Against 9 binding energies of H, O and small molecules on Ru, Rh and Ir, derived from measurements, the mean absolute error was 0.33 eV (29% of the mean size) in rev-vdW-DF2, 0.49 (43%) in r²SCAN+rVV10, 0.33 (29%) in optB88-vdW and 0.29 (25%) in RPBE. In rev-vdW-DF2, all of them were too strong. RPBE's error is mostly that of NH₃ and two alkanes, which it binds too weakly or not at all. In rev-vdW-DF2, 7 differences between them of over 0.2 eV (0.61 on average) were 25% off, and 100% had the right sign. So rev-vdW-DF2 missed our pass mark (0.2 eV and 25%, with differences under 50% off and 85% right in sign). Trends between faces are barely tested. No measured case had a halogen, a precursor or a large ligand, or was on Mo or a compound.", "In all 26 whole reactions that were checked against tabulated enthalpies (of metal halides, carbonyls and RuO₄), all four methods put the way from the gaseous precursor to the film too far uphill, by a mean 1.6 to 1.9 eV a molecule (47% to 57% of the mean size). Their spread doesn't show this error, and how it's shared among the steps is unknown.", "That check is of clean faces. Among spectators only two values were checked, water's binding among O on Ru and CO's barrier to burning among O on Rh (with 0.44 of a layer, against the measured 0.5), and the mean absolute error was 0.18 eV (20% of the mean size) in rev-vdW-DF2, 0.33 (37%) in r²SCAN+rVV10, 0.18 (21%) in optB88-vdW and 0.27 (30%) in RPBE. These are too few for a pass.", "A lower arrangement may exist. A fragment that is no step's reactant has seldom had such a start.", "Of 161 random states and tops on covered faces, a search twice as long from another seed found one lower by over 0.1 eV for 29 (18%), by 1.12 eV at most, and only a higher one for 25. It found one for 1 of the 2 that had none.", "In 14 random cases with no spin in the narrower cells, VASP's r²SCAN+rVV10 gave the saddles' heights over their two ends within 0.008 eV of this program's on average (1.0% of their mean size), and 0.04 eV at worst."], "search": "The learned potential PET-MAD relaxed 56 starts, and then 32 changes to the lowest. Some were set aside, as a spectator rose out of contact with the slab (6 starts); it bonded to a spectator (3 starts); it broke up (1 start). Another learned potential relaxed the lowest again. DFT relaxed 3 of the proposed structures.", "reaction": "AlI(g) → AlI*", "its_energy_eV": {"covered": {"rev-vdW-DF2": -2.62, "r²SCAN+rVV10": -3.16, "optB88-vdW": -2.57, "RPBE": -2.16, "range": "1.00 eV, 38% of their mean size (0.59 eV without RPBE)", "signs": "agree"}, "clean": {"rev-vdW-DF2": -2.42, "r²SCAN+rVV10": -2.95, "optB88-vdW": -2.36, "RPBE": -2.05}}, "rise_from_the_clean_face_eV": {"rev-vdW-DF2": -0.2, "r²SCAN+rVV10": -0.21, "optB88-vdW": -0.22, "RPBE": -0.11, "range": "0.11 eV, 59% of their mean size (0.02 eV without RPBE)", "signs": "agree"}, "in_rev-vdW-DF2": {"bonded": "Al to 2 Al and 2 Ni", "bonded_on_the_clean_face": "Al to 2 Al and 2 Ni", "bonds_to_the_slab_Å": {"Al1–Ni(s)": [2.34, 2.34], "Al1–Al(s)": [2.79, 2.79]}, "own_bonds_Å": {"Al1–I2": 2.49}, "bader_charge_e": 0.65, "bader_charges_e": {"Al1": 1.36, "I2": -0.71}, "work_function_eV": {"the_layer_alone": 4.39, "with_it": 4.62}, "wavenumbers_cm-1": "15 19 99 150 161 434", "to_the_nearest_spectators_Å": ["Al1–I(l) 4.93", "Al1–I(l) 4.93", "Al1–I(l) 5.77"], "structure_Å": "Al1 0.00 0.00 1.76; I2 -0.05 0.03 4.26; Al(s) -1.71 1.21 -0.07; Al(s) 1.73 -1.22 -0.05; Ni(s) -0.80 -1.15 -0.11; Ni(s) 0.82 1.14 -0.11; I(l) -4.91 -0.06 2.13; I(l) -1.58 4.65 2.13; I(l) 3.19 4.80 2.12"}, "run_times": ["a search for a fragment's layers with the learned potential PET-MAD (74 atoms): 964 s on 16 vCPUs (AMD EPYC).", "anneals by molecular dynamics, and relaxations with a learned potential, and not DFT (67 atoms): 43 s on one shared H100.", "relaxations with a learned potential, and not DFT, 2 runs (67 to 69 atoms): 1 s each on one shared H100.", "rev-vdW-DF2 relaxation of a slab in our DFT code, 7 runs (67 to 69 atoms): 32 to 125 s each on 16 vCPUs (AMD EPYC, Intel Xeon).", "rev-vdW-DF2 single point on a slab in our DFT code, with a search for lower electronic states, 3 runs (67 to 69 atoms): 24 to 297 s each on 16 vCPUs (AMD EPYC, Intel Xeon).", "a search for a fragment's poses with the learned potential PET-MAD (66 atoms): 98 s on 16 vCPUs (AMD EPYC).", "a search for a fragment's poses among spectators with the learned potential PET-MAD (69 atoms): 167 s on 16 vCPUs (Intel Xeon).", "r²SCAN+rVV10 single point on a slab in our DFT code, with a search for lower electronic states, 2 runs (67 to 69 atoms): 126 to 175 s each on 16 vCPUs (AMD EPYC).", "optB88-vdW single point on a slab in our DFT code, with a search for lower electronic states, 2 runs (67 to 69 atoms): 41 to 125 s each on 16 vCPUs (AMD EPYC, Intel Xeon).", "RPBE single point on a slab in our DFT code, with a search for lower electronic states, 2 runs (67 to 69 atoms): 35 to 46 s each on 16 vCPUs (AMD EPYC, Intel Xeon).", "rev-vdW-DF2 force constants of an adsorbate by finite differences in our DFT code (69 atoms): 325 s on 16 vCPUs (Intel Xeon)."]}